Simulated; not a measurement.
{"formula": "Sr3TeS2", "space_group": "Immm", "property": "relaxed structure and formation energy", "method": {"name": "r²SCAN+rVV10", "program": "dft"}, "notes": ["A learned potential took the relaxation's first steps, and DFT finished it. No distortion of lower symmetry was looked for, except any that an order of spins or orbitals brings, so the crystal may be unstable against one.", "The values with spin–orbit coupling rest on a further run, with no atom moved. All the others leave it out.", "The hull is built from a list of measured and predicted phases of these elements, in the same method. Most of those were relaxed by a learned potential and then loosely by DFT, which in a few left the potential's cell as it was.", "A label such as Sr1 counts that element's sites, in the structure's order.", "The formation energy is relative to fcc Sr (ferromagnetic in r²SCAN+rVV10, unlike the real metal; the moments lower that metal by about 8 meV per Sr atom), trigonal Te and orthorhombic S₈.", "Our list of phases has no other structure of this formula, so none was compared.", "The gap in r²SCAN+rVV10 is typically 20 to 30% too narrow, by our tests.", "With spin–orbit coupling a gap in r²SCAN+rVV10 is usually too narrow, so it needn't be nearer the real one than the gap without."], "values": {"formation_energy_eV_per_atom": -2.284, "energy_above_hull_meV_per_atom": 55, "cohesive_energy_eV_per_atom": 4.7, "band_gap_eV": 2.18, "gap_is_direct": false, "least_direct_gap_eV": 2.54, "density_g_per_cm3": 4.13, "volume_Å3_per_atom": 30.47, "magnetic_order": "none", "formation_energy_with_spin_orbit_eV_per_atom": -2.282, "band_gap_with_spin_orbit_eV": 2.08, "least_direct_gap_with_spin_orbit_eV": 2.42, "dimensions_of_bonding": 3, "is_polar": false, "nearest_neighbours_Å": {"Sr–S": 2.98, "Sr–Te": 3.15}, "neighbours": {"Sr1": "4 S at 3.10 Å and 2 Te at 3.15 Å [SrS₄Te₂ octahedron]", "Sr2": "4 S (2 at 2.98 and 2 at 3.16 Å) and 2 Te at 3.26 Å [SrS₄Te₂ octahedron, angles 84 to 95°]", "Te": "6 Sr (2 at 3.15 and 4 at 3.26 Å)", "S": "6 Sr (2 at 2.98, 2 at 3.10 and 2 at 3.16 Å)"}, "lowest_mixture_of_other_formulas": [{"formula": "SrS", "space_group": "Fm-3m", "share_of_atoms": 0.667, "formation_energy_eV_per_atom": -2.489, "structure_is_from": "the Materials Project"}, {"formula": "SrTe", "space_group": "Fm-3m", "share_of_atoms": 0.333, "formation_energy_eV_per_atom": -2.04, "structure_is_from": "the Materials Project"}], "energy_above_that_mixture_meV_per_atom": 55}, "structure": {"cell": {"a": 4.384, "b": 6.296, "c": 13.246}, "sites": [["Sr", "2a", 0, 0, 0], ["Sr", "4i", 0, 0, 0.3176], ["Te", "2d", 0.5, 0, 0.5], ["S", "4j", 0.5, 0, 0.165]], "relaxed_in": "r²SCAN+rVV10", "before_relaxation": {"source": "a calculated one from the Alexandria database", "space_group": "Immm", "cell": {"a": 4.415, "b": 6.356, "c": 13.359}, "sites": [["Sr", "2a", 0, 0, 0], ["Sr", "4i", 0, 0, 0.3173], ["Te", "2d", 0.5, 0, 0.5], ["S", "4j", 0.5, 0, 0.1652]]}}, "notes_on_the_results": {"notes": ["Through its 2 Te and 4 S, each Sr shares edges with 12 Sr, and corners with 6 Sr (Sr–S/Te–Sr 172 to 180°).", "No moments survive from a start with parallel spins.", "The band gap is indirect, from Γ to the zone-boundary point k = (0.5, 0, 0.5). The least direct gap lies at the zone-boundary point k = (0, 0, 1). Here k is in the reciprocal axes of the conventional cell."], "on_the_method": {"known_error": "On compounds with a large volume per atom in our tests, it missed measured formation enthalpies by 0.06 eV per atom and volumes by 1.7% on average. Its competing phases and elements may have used any of our builds. Put on one zero, their energies agreed within 0.13 meV per atom in nine of ten, but about one magnetic run in fifty ended in another state."}}, "run_times": {"relaxation_and_ground_state": ["The learned potential PET-MAD, first guess at the structure, which DFT may not use (6 atoms): 11 s on 4 vCPUs (AMD EPYC).", "r²SCAN+rVV10 single point, 3 runs (6 atoms): from 6 s (48 k-points) to 9 s (192 k-points) on 4 vCPUs (AMD EPYC), summing to 24 s.", "r²SCAN+rVV10 relaxation (6 atoms, 48 k-points, 5 steps): 11 s on 4 vCPUs (AMD EPYC).", "r²SCAN+rVV10 single point with band energies, 2 runs (6 atoms, 48 k-points): 8 s (bands at 24 k-points) and 12 s (bands at 78 k-points) on 4 vCPUs (AMD EPYC).", "r²SCAN+rVV10+SOC single point with band energies (6 atoms, 48 k-points, bands at 10 k-points): 14 s on 4 vCPUs (AMD EPYC).", "r²SCAN+rVV10+SOC single point with band energies (6 atoms, 48 k-points, with a search for the band edges over many further k-points): 9 s on 16 vCPUs (AMD EPYC).", "Together these used 7.7 vCPU-minutes."]}}